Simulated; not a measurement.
{"formula": "BaFeCd2H8", "space_group": "P-3m1", "property": "Bader charges", "method": {"name": "r²SCAN, with Bader's analysis of the density", "program": "our DFT code", "known_error": "In our tests on over 100 crystals, our DFT code's and VASP's mean charges of an element differed by 0.01 e in the median, and by about 0.3 e at most, in perchlorates, where our DFT code's match a calculation with all the electrons."}, "notes": ["Sites are numbered by element in the order of the structure's list, and are given only where an element's atoms differ by 0.05 e or more.", "A Bader charge is not an oxidation state: in a salt it's usually smaller, and in an alloy it also counts how the atoms share the space.", "Our own script averages the atoms' charges, and gives any maximum of the density on a bond between two like atoms of a non-metal or metalloid to those atoms.", "The remaining notes are on the crystal's structure and ground state.", "The gap in r²SCAN is typically 20 to 30% too narrow, by our tests.", "r²SCAN puts the magnetic metals Cr, Fe and Co too low in energy beside many of their compounds, so this crystal's energy above the hull may be too high."], "structure": {"cell": {"a": 4.698, "c": 6.891}, "sites": [["Ba", "1a", 0, 0, 0], ["Fe", "1b", 0, 0, 0.5], ["Cd", "2d", "1/3", "2/3", 0.3716], ["H", "2d", "1/3", "2/3", 0.094], ["H", "6i", 0.1504, 0.8496, 0.6421]], "relaxed_in": "r²SCAN", "starting_structure": "a calculated one from the Alexandria database"}, "values": {"mean_charges_e": {"Ba": 1.48, "Fe": 0.37, "Cd": 0.85, "H": -0.45}, "charges_of_unlike_sites_e": {"H1": -0.56, "H2": -0.41}, "mean_basin_volumes_Å3": {"Ba": 26.0, "Fe": 10.0, "Cd": 16.6, "H": 7.8}}, "ground_state": {"method": "r²SCAN", "program": "our DFT code", "energy_above_hull_meV_per_atom": 38, "magnetic_order": "none"}, "run_times": {"this_property": ["Our DFT code, r²SCAN single point with Bader charges (12 atoms, 384 k-points): 13 s on 4 vCPUs (Intel Xeon)."]}}